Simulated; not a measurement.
{"step": "Ru(tmm)(CO)3* + O* → Ru(CO)3* + CH2C(CH2)CH2O*", "abbreviations": {"tmm": "trimethylenemethane, C4H6"}, "face": "Ru(10-11)", "about": "Part of a network of reactions for the thermal atomic layer deposition of Ru on itself. The slab was cut from the crystal at rev-vdW-DF2's lattice (a = 2.711, c = 4.276 Å), and is 6.5 Å thick, with its lowest 50% of atoms held. In rev-vdW-DF2 its surface energy is 10% above that of the lowest face that was tried, (0001). In rev-vdW-DF2's tests of this slab with Cl, CO and an adatom, a finer k-mesh than the energies' moved an energy of adsorption by up to 0.02 eV (1.0%), a wider cell (where the site was the same) by 0.008 eV (0.4%), and more held layers by 0.09 eV (4.8%), where the percentages are of those energies' mean size.", "method": "Plane-wave PAW DFT in our DFT code. rev-vdW-DF2 made the structures and vibrations, from starts that learned potentials proposed, and r²SCAN+rVV10, optB88-vdW and RPBE are single points on those structures. optB88-vdW is close kin to rev-vdW-DF2, so their agreement shows little, and RPBE has no dispersion, so it binds large fragments too weakly. A star marks what is adsorbed. Each fragment is alone in its cell on a clean face, where a film that grows is crowded and rough. Energies are electronic, with no zero-point energy unless they say so. The slab is Ru96, with its lowest 48 atoms held, in a cell of 1.59 nm² by 25 Å, with a dipole correction. Its k-mesh is 2×2 shifted for structures and 2×2 shifted for energies, which are extrapolated from a Gaussian smearing of 0.2 eV. Each energy had a search for lower electronic states. rev-vdW-DF2's also tested for a magnet, and the other methods have spin only where it found one. Wavenumbers are with the slab held still, so by the reduced mass the stretch of a bond to one of its atoms is too low, by up to about half where that atom is much the lighter. Reactants and products are each at their lowest found, and apart, from runs that aren't among those timed here. For a metal complex that any cycle doses, a whole silane, H2, O2, O3 and N2O, that is only among the forms in which it lands from the gas. Atoms count as bonded within 1.22 times the sum of their covalent radii plus 0.1 Å, and hollows of different stacking aren't told apart.", "search": "The learned potential PET-MAD began 64 scans, and refined the lowest. Another learned potential climbed from 32 copies of the lowest tops. DFT tried 1 of the lowest paths, and a lower one may exist. Moves between sites and conformers are taken to be faster than the step. One calculator jumped between all these structures, which is the likely cause of any warning on its trajectory's energy.", "known_errors": ["Against 15 barriers of small molecules on Ru, Rh, Ir and NiAl, derived from measurements (three are those of functionals that match molecular beams, one of them RPBE), the mean absolute error was 0.41 eV (46% of the mean size) in rev-vdW-DF2, 0.50 (55%) in r²SCAN+rVV10, 0.35 (39%) in optB88-vdW and 0.16 (18%) in RPBE. On average rev-vdW-DF2 put the 7 from the gas 0.56 eV (77%) too low, the 5 splittings on the surface 0.29 eV (31%) too low and the 3 recombinations 0.28 eV (22%) too high. In rev-vdW-DF2, 29 differences between them of over 0.2 eV (0.87 on average) were 58% off, and 86% had the right sign. So rev-vdW-DF2 missed our pass mark (0.2 eV and 25%, with differences under 50% off and 85% right in sign). RPBE met it. Trends between faces are barely tested. No measured case had a halogen, a precursor or a large ligand, or was on Mo or a silicide.", "In all 26 whole reactions that were checked against tabulated enthalpies (of metal halides, carbonyls and RuO₄), all four methods put the way from the gaseous precursor to the film too far uphill, by a mean 1.6 to 1.9 eV a molecule (47% to 57% of the mean size). Their spread doesn't show this error, and how it's shared among the steps is unknown.", "A random 162 steps were searched again on PET-MAD alone, about three times as hard and from another seed. In rev-vdW-DF2 its top was over 0.1 eV lower (about 14% of a typical barrier) in 24, and that much higher in 11. Only 10 of the lower ones were converged saddles that lead to the products, and those were at most 0.5 eV lower.", "As a test of the program alone, VASP made r²SCAN+rVV10 single points on the same structures for 1099 steps of smaller fragments without spin. Its barriers differed from our DFT code's by a mean 0.004 eV (0.6% of their mean size), and by at most 0.03."], "outcome": "On the lowest proposed path DFT couldn't converge this step's saddle, so the barrier is only an estimate, which may be too high or too low. The top is no stationary point: DFT relaxed it with its reacting coordinates held where PET-MAD's path was highest, and with springs on any other bond within the adsorbate that was about to part. Its distances from the slab were held too, as a first relaxation slid away from that point or was otherwise unsound. ", "reaction_energy_eV": {"rev-vdW-DF2": 0.47, "r²SCAN+rVV10": 0.49, "optB88-vdW": 0.49, "RPBE": 0.63, "range": "0.16 eV, 31% of their mean size (0.02 eV without RPBE)", "signs": "agree"}, "in_rev-vdW-DF2": {"apart": {"Ru(tmm)(CO)3*": "Ru to 4 Ru; C to 2 Ru (×3); O to 1 Ru; O to 2 Ru", "O*": "O to 3 Ru", "Ru(CO)3*": "Ru to 4 Ru; C to 4 Ru; C to 2 Ru; O to 2 Ru", "CH2C(CH2)CH2O*": "C to 1 Ru (×2); C to 2 Ru; H to 1 Ru; O to 2 Ru"}, "at_the_top": {"bonds_to_the_slab_Å": {"Ru1–Ru(s)": [2.58, 2.61, 2.65, 2.66], "C2–Ru(s)": [2.52], "C5–Ru(s)": [2.21, 2.36], "C6–Ru(s)": [2.18, 2.41], "C9–Ru(s)": [2.1], "C14–Ru(s)": [2.04, 2.07], "O15–Ru(s)": [2.23, 2.39], "C16–Ru(s)": [2.04, 2.1], "O17–Ru(s)": [2.26], "O18–Ru(s)": [2.07, 2.21]}, "own_bonds_Å": {"C2–C5": 1.57, "C5–C6": 1.5, "C6–H8": 1.15, "C5–C9": 1.48, "Ru1–C12": 1.92, "C12–O13": 1.16, "Ru1–C14": 2.12, "C14–O15": 1.3, "Ru1–C16": 2.13, "C16–O17": 1.29, "C2–O18": 1.47}, "bader_charge_e": -2.2, "bader_charges_e": {"Ru1": 0.47, "C2": 0.43, "C5": -0.18, "C6": -0.26, "C9": -0.16, "C12": 0.89, "O13": -1.1, "C14": 0.27, "O15": -1.05, "C16": 0.3, "O17": -1.06, "O18": -0.94}, "work_function_eV": {"clean": 5.2, "with_it": 5.04}, "d_band_centre_of_the_bonded_atoms_when_clean_eV": -1.38, "largest_move_of_a_slab_atom_Å": 0.12, "wavenumbers_cm-1": "32 53 68 96 133 135 154 164 168 174 198 228 248 273 322 332 344 359 364 375 389 398 403 420 432 450 484 492 515 544 628 737 798 878 900 929 978 1050 1117 1145 1180 1218 1231 1285 1334 1385 1404 1960 2477 2912 2918 2951 2992 3033"}}, "notes": ["Whatever has over nine atoms other than H is in a wider cell than the rest. Each energy is taken against its own cell's clean slab."], "notes_on_the_results": {"doubts": ["Ru(CO)3* has a ligand that touches its Ru only by another atom than the usual C, which is 2.82 Å away."]}, "run_times": ["a search for a fragment's poses with the learned potential PET-MAD (113 atoms): 3,097 s on 16 vCPUs (Intel Xeon).", "a search for a step's saddles with the learned potential PET-MAD (114 atoms): 6,406 s on 16 vCPUs (Intel Xeon).", "rev-vdW-DF2 search for a saddle and its ends in our DFT code, with the learned potential PET-MAD choosing the steps (114 atoms): 8,736 s on 16 vCPUs (AMD EPYC).", "rev-vdW-DF2 relaxation of a slab in our DFT code (96 atoms): 107 s on 16 vCPUs (Intel Xeon).", "rev-vdW-DF2 single point on a slab in our DFT code, with a search for lower electronic states, 3 runs (96 to 114 atoms): 45 to 658 s each on 16 vCPUs (AMD EPYC, Intel Xeon).", "r²SCAN+rVV10 single point on a slab in our DFT code, with a search for lower electronic states, 2 runs (96 to 114 atoms): 235 to 422 s each on 16 vCPUs (AMD EPYC, Intel Xeon).", "optB88-vdW single point on a slab in our DFT code, with a search for lower electronic states, 2 runs (96 to 114 atoms): 58 to 90 s each on 16 vCPUs (AMD EPYC).", "RPBE single point on a slab in our DFT code, with a search for lower electronic states, 2 runs (96 to 114 atoms): 39 to 74 s each on 16 vCPUs (AMD EPYC, Intel Xeon).", "searches for saddles and their ends with a learned potential, and not DFT (114 atoms): 23 s on one shared H100.", "rev-vdW-DF2 relaxation of a held top in our DFT code, with the learned potential PET-MAD choosing the steps (114 atoms): 224 s on 16 vCPUs (Intel Xeon).", "rev-vdW-DF2 force constants of an adsorbate by finite differences in our DFT code, 3 runs (114 atoms): 1,514 to 2,446 s each on 16 vCPUs (Intel Xeon)."]}